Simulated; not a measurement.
{"formula": "TaNbO5", "space_group": "Pnma", "property": "elastic stiffness", "method": {"name": "r²SCAN, from the stresses under strains of about 1% with the atoms relaxed, at 0 K", "program": "dft", "known_error": "In our tests of r²SCAN on semiconductors and insulators without moments, the bulk modulus was typically 6% from the measured one (167 crystals), and the shear modulus 4%, mostly too high (57)."}, "notes": ["The constants are the independent ones, in Voigt's notation, with x along a and y in the plane of a and b.", "The first three moduli are a polycrystal's, as Hill's means of Reuss's and Voigt's bounds, and they give the sound speeds and the Debye temperature. The hydrostatic bulk modulus is a single crystal's, in the limit of zero pressure. The minimum conductivity is Cahill's estimate of what vibrations alone would carry in the same solid fully disordered, at high temperature, and isn't the crystal's.", "An elastically stable crystal can still have unstable vibrations.", "The values leave out spin–orbit coupling.", "The remaining notes are on the crystal's structure and ground state.", "Another structure of this formula, one from our own calculations in space group P-1, lies 87 meV per atom below the crystal.", "The gap in r²SCAN is typically 20 to 30% too narrow, by our tests."], "values": {"bulk_modulus_GPa": 109, "shear_modulus_GPa": 40.8, "young_modulus_GPa": 109, "poisson_ratio": 0.33, "elastically_stable": true, "elastic_constants_GPa": {"C11": 170, "C12": 78.2, "C13": 78.3, "C22": 188, "C23": 88.1, "C33": 142, "C44": 57.8, "C55": 35.5, "C66": 31.1}, "density_g_per_cm3": 4.7, "hydrostatic_bulk_modulus_GPa": 108, "bulk_modulus_bounds_GPa": [108, 110], "shear_modulus_bounds_GPa": [39.5, 42.0], "universal_anisotropy_index": 0.32, "bulk_over_shear_modulus": 2.68, "young_moduli_along_x_y_z_GPa": [120, 127, 88.6], "linear_compressibilities_along_x_y_z_per_TPa": [3.04, 2.17, 4.01], "longitudinal_sound_speed_km_per_s": 5.9, "transverse_sound_speed_km_per_s": 2.95, "mean_sound_speed_km_per_s": 3.31, "debye_temperature_K": 376, "minimum_lattice_thermal_conductivity_W_per_m_K": 0.96}, "structure": {"cell": {"a": 12.286, "b": 5.707, "c": 7.137}, "sites": [["Ta", "4c", 0.1552, 0.25, 0.4679], ["Nb", "4c", 0.4448, 0.25, 0.6501], ["O", "4a", 0, 0, 0], ["O", "4c", 0.0772, 0.25, 0.6899], ["O", "4c", 0.3037, 0.25, 0.5183], ["O", "8d", 0.1198, 0.511, 0.3323]], "relaxed_in": "r²SCAN", "starting_structure": "a calculated one from the Materials Project"}, "ground_state": {"method": "r²SCAN", "program": "dft", "energy_above_hull_meV_per_atom": 89, "magnetic_order": "none"}, "run_times": {"this_property": ["r²SCAN relaxation in a fixed cell for the elastic constants, 2 runs (28 atoms, 40 k-points, 6 steps): 4 s each on one H100 GPU.", "r²SCAN relaxation in a fixed cell for the elastic constants, 4 runs (28 atoms, 40 k-points): from 38 s (4 steps) to 1.7 min (6 steps) on 4 vCPUs, summing to 4.8 min.", "r²SCAN relaxation in a fixed cell for the elastic constants (28 atoms, 40 k-points, 5 steps): 21 s on 16 vCPUs (AMD EPYC).", "Together these used 25 vCPU-minutes and 8 s of an H100."]}}